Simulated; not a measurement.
{"material": "amorphous SiO₂/largely crystalline HfO₂ with an oxide layer of 75% Ce and 25% Eu", "family": "dipole layers between amorphous silica and largely crystalline hafnia", "design": {"dopant": "Eu", "codopant": "Ce", "share": 75}, "added_cations_1e14_per_cm2": {"Ce": 5.44, "Eu": 1.81}, "method": "Learned potentials made this structure. NEP89 quenched the two films, and PET-MAD relaxed them, and then, with every mass set to 25 u, melted the middle of the stack at 5000 K, held it at 3200 K for 4.5 ps, cooled it to 1400 K in 9 ps and then to 100 K, and relaxed it. r²SCAN in VASP at 420 eV (PAW, Γ point, dipole correction) then relaxed it for up to 12 steps, towards 0.12 eV/Å. Atoms tagged 0 stayed where the potentials put them, and those tagged 2 moved as one body. A threshold shift is the vacuum step of a blank, which is the same stack with a layer of HfO₂, less this stack's. The learned potential is poor for open 4f shells, so it melted Y in place of Eu, and only the DFT relaxation tells the two apart. There Eu is trivalent, with its 4f electrons held in the core, so their levels are left out of the gap. Our DFT code has no PAW file of Eu, Gd or Yb with 4f in the core, so VASP calculated these cells. The undoped ones are our DFT code's.", "check_against_measurements": "This method missed its check: for six elements, differences between mean shifts were 0.32 V off, where 0.25 was allowed and predicting no change gives 0.44. That supports a large change's direction, and not its size. The other quantities are unchecked. No measured shift was compared for Ce. No measured shift was compared for Eu.", "limits": "There is no silicon channel, gate metal or fixed charge, and the layer was put at the interface by hand. The potentials have no explicit long-range electrostatics. PET-MAD's energies favour large dipoles more than r²SCAN's do, so it probably exaggerates differences between layers. The slab's free faces can set its gap. The melt's height is fixed by an assumed volume for each oxide, which the added thickness mostly repeats.", "note": "This is one small glass. Its step scatters from glass to glass by 0.6 to 1.2 V, depending on the layer, so only the mean of many is a prediction. A state's shares are of its weight inside VASP's PAW spheres, and another division would give other shares.", "zero_of_the_shifts": "The blank only adds HfO₂ to HfO₂, which should shift nothing, yet its vacuum step lies 0.26 ± 0.05 V from that of the stack with no layer, for an unknown cause. So the zero of these shifts is unsure by about that much, and those from the blank were mostly more negative than the measured ones.", "threshold_shift_of_all_cells_V": {"mean": -0.483, "standard_error": 0.062, "cells": 123, "mean_from_the_stack_with_no_layer": -0.203}, "r2SCAN": {"vacuum_step_hafnia_less_silica_eV": -1.068, "slab_gap_eV": 1.2, "highest_filled_state_shares": {"O": 0.85, "Si": 0.0, "Hf": 0.1, "Ce": 0.05, "Eu": 0.0}, "lowest_empty_state_shares": {"O": 0.01, "Si": 0.0, "Hf": 0.0, "Ce": 0.99, "Eu": 0.0}, "threshold_shift_V": 0.052, "largest_force_left_eV_per_angstrom": 0.208, "dopants": {"Ce": {"effective_coordination_number": 5.09, "oxygen_bond_angstrom": 2.244, "share_of_its_oxygens_on_Si": 0.33, "share_of_its_oxygens_on_Hf": 0.63}, "Eu": {"effective_coordination_number": 6.07, "oxygen_bond_angstrom": 2.382, "share_of_its_oxygens_on_Si": 0.38, "share_of_its_oxygens_on_Hf": 0.46}}, "Si_O_Si_bridges": 42, "oxygens_on_one_Si": 12, "O_O_bonds": 0}, "structure_from_the_learned_potentials": {"cell_angstrom": [10.5, 10.5, 30.0], "elements": "O Si O O O Si Si Si Si O O Si O O O O Si O O O O O O Si O Si O O O O O Si O O O O Si O O Si O O Si O Si Si O O O Si Si Si Si O Si Si O Si O O O Si Si O O O O O O O O O O Hf O O O Hf Hf Hf O O O Hf O O O O Hf Hf Hf Hf O Hf Hf O O O O O Hf Hf O O O Hf Hf Hf O O O O O O O Hf O O O O O O O Hf O O Hf Hf Hf O O Hf O O O O Hf O O O O O O Hf Ce O O Ce Ce O Ce O Ce O Ce O O O O Eu O O Eu O O O O", "tags": "10011101111111000001100011010111011110101011100001010001110100000111000122221112212121111111212211222121222122221112111221121212211122112211221211111111111111111111111", "positions_angstrom": [[3.415, 0.131, 10.054], [4.524, 10.298, 6.086], [1.972, 4.996, 6.632], [9.677, 2.631, 10.999], [1.337, 3.908, 10.308], [0.705, 2.873, 11.378], [3.104, 3.962, 7.202], [8.062, 6.46, 11.318], [5.913, 8.423, 11.221], [0.746, 8.244, 10.746], [7.199, 5.169, 10.857], [1.196, 8.046, 12.298], [0.644, 6.746, 13.112], [8.012, 1.278, 12.453], [4.598, 0.019, 7.724], [3.506, 0.895, 5.423], [0.924, 6.164, 7.097], [7.426, 4.479, 6.479], [9.435, 8.549, 8.796], [5.197, 7.07, 11.78], [5.767, 9.59, 12.306], [1.912, 10.171, 7.027], [0.801, 6.593, 8.666], [9.848, 1.529, 6.43], [2.836, 7.917, 12.223], [7.96, 5.17, 14.069], [3.828, 8.836, 5.862], [9.611, 1.596, 14.548], [4.62, 3.964, 6.535], [3.62, 2.741, 10.669], [3.293, 5.404, 11.153], [10.35, 7.478, 9.646], [3.237, 8.404, 8.38], [1.03, 3.259, 12.91], [9.018, 5.644, 15.22], [4.562, 2.273, 15.96], [3.056, 1.268, 11.138], [7.57, 10.186, 7.679], [7.279, 2.56, 10.23], [2.565, 8.672, 6.906], [8.228, 6.295, 12.913], [9.697, 3.078, 6.837], [8.229, 2.087, 13.865], [7.427, 7.91, 10.99], [3.744, 6.548, 12.204], [2.15, 1.126, 6.306], [9.974, 0.565, 7.743], [9.91, 5.659, 6.713], [6.497, 2.114, 7.066], [2.941, 4.164, 10.19], [7.138, 0.727, 6.496], [8.41, 1.627, 10.922], [8.919, 4.444, 7.185], [8.658, 4.427, 8.803], [4.135, 9.626, 9.009], [7.337, 4.084, 9.686], [3.666, 5.907, 13.691], [6.007, 1.565, 16.158], [6.092, 4.233, 8.681], [0.687, 9.318, 13.164], [2.488, 2.455, 7.202], [8.942, 10.105, 8.561], [6.124, 3.7, 7.138], [1.508, 7.546, 6.423], [8.492, 1.073, 5.651], [6.35, 6.688, 16.864], [8.682, 0.3, 10.028], [9.441, 6.452, 10.496], [3.309, 4.565, 8.667], [6.03, 0.002, 5.55], [0.724, 1.404, 5.573], [1.408, 1.384, 11.216], [3.587, 2.753, 22.759], [5.337, 3.869, 23.041], [0.09, 5.28, 22.559], [5.33, 5.24, 24.51], [3.399, 7.631, 17.774], [6.867, 8.629, 16.599], [6.883, 5.633, 20.459], [7.09, 1.286, 24.15], [7.088, 0.03, 22.568], [5.271, 1.106, 20.307], [1.836, 10.49, 24.522], [3.058, 3.131, 17.058], [7.085, 8.004, 22.751], [3.593, 9.933, 18.837], [2.32, 6.454, 19.88], [2.298, 9.162, 20.901], [3.278, 0.466, 20.542], [3.505, 4.686, 20.11], [9.439, 8.461, 19.037], [1.831, 6.346, 17.694], [3.576, 5.28, 22.559], [6.225, 2.642, 19.364], [8.841, 3.868, 23.043], [8.834, 5.243, 24.51], [6.43, 5.167, 14.583], [5.437, 3.958, 20.926], [8.843, 10.491, 24.52], [5.338, 10.491, 24.523], [5.335, 9.121, 23.051], [3.681, 7.997, 19.824], [3.584, 0.029, 22.567], [4.28, 3.166, 18.762], [0.09, 2.753, 22.761], [3.581, 6.531, 24.144], [1.838, 3.871, 23.047], [0.14, 5.44, 20.427], [0.089, 0.031, 22.562], [0.084, 8.005, 22.754], [5.341, 2.433, 24.57], [1.83, 7.684, 24.574], [1.765, 4.151, 20.987], [4.941, 6.334, 20.084], [5.263, 9.032, 20.896], [3.589, 1.284, 24.15], [8.876, 4.477, 20.881], [10.275, 7.321, 20.412], [0.348, 10.123, 15.808], [1.84, 2.433, 24.577], [5.335, 7.681, 24.572], [1.909, 1.467, 17.403], [8.009, 8.885, 14.955], [7.082, 6.534, 24.139], [7.847, 1.538, 20.075], [7.08, 5.279, 22.555], [4.959, 6.169, 15.433], [8.836, 9.121, 23.047], [0.09, 1.282, 24.151], [0.816, 8.197, 18.05], [3.377, 5.145, 16.205], [6.876, 10.229, 20.294], [7.092, 2.754, 22.756], [8.831, 7.683, 24.571], [2.887, 10.23, 15.081], [10.097, 0.026, 18.603], [1.833, 9.121, 23.047], [3.583, 8.004, 22.76], [7.242, 9.408, 18.49], [2.274, 4.478, 18.393], [1.834, 5.241, 24.521], [8.839, 2.434, 24.577], [8.77, 9.517, 20.83], [0.083, 6.535, 24.144], [2.114, 9.753, 17.242], [6.703, 1.978, 17.525], [1.668, 1.462, 20.418], [8.406, 5.498, 17.471], [10.115, 1.634, 16.875], [6.926, 1.819, 14.808], [1.499, 4.991, 14.412], [7.948, 6.871, 19.38], [4.69, 10.041, 14.071], [8.312, 3.681, 13.534], [9.902, 8.103, 15.039], [3.382, 0.879, 12.675], [5.816, 10.43, 16.113], [8.834, 7.811, 17.085], [1.088, 6.658, 15.8], [10.069, 0.997, 20.56], [5.353, 8.914, 9.784], [5.156, 8.116, 15.073], [1.258, 0.791, 13.888], [10.384, 5.611, 18.364], [6.976, 4.481, 18.841], [1.452, 3.288, 15.642], [9.224, 3.305, 17.271]]}, "structure_after_r2SCAN": {"cell_angstrom": [10.5, 10.5, 30.0], "elements": "O Si O O O Si Si Si Si O O Si O O O O Si O O O O O O Si O Si O O O O O Si O O O O Si O O Si O O Si O Si Si O O O Si Si Si Si O Si Si O Si O O O Si Si O O O O O O O O O O Hf O O O Hf Hf Hf O O O Hf O O O O Hf Hf Hf Hf O Hf Hf O O O O O Hf Hf O O O Hf Hf Hf O O O O O O O Hf O O O O O O O Hf O O Hf Hf Hf O O Hf O O O O Hf O O O O O O Hf Ce O O Ce Ce O Ce O Ce O Ce O O O O Eu O O Eu O O O O", "tags": "10011101111111000001100011010111011110101011100001010001110100000111000122221112212121111111212211222121222122221112111221121212211122112211221211111111111111111111111", "positions_angstrom": [[3.423, 0.124, 10.065], [4.524, 10.298, 6.086], [1.972, 4.996, 6.632], [9.691, 2.591, 10.85], [1.356, 3.875, 10.218], [0.691, 2.864, 11.285], [3.104, 3.962, 7.202], [8.088, 6.475, 11.282], [5.956, 8.432, 11.174], [0.738, 8.301, 10.732], [7.216, 5.182, 10.844], [1.26, 8.118, 12.26], [0.721, 6.805, 13.079], [8.081, 1.268, 12.42], [4.598, 0.019, 7.724], [3.506, 0.895, 5.423], [0.924, 6.164, 7.097], [7.426, 4.479, 6.479], [9.435, 8.549, 8.796], [5.238, 7.054, 11.666], [5.784, 9.574, 12.285], [1.912, 10.171, 7.027], [0.801, 6.593, 8.666], [9.848, 1.529, 6.43], [2.887, 7.941, 12.108], [7.963, 5.2, 14.006], [3.828, 8.836, 5.862], [9.607, 1.682, 14.566], [4.62, 3.964, 6.535], [3.649, 2.742, 10.66], [3.268, 5.362, 11.213], [10.363, 7.494, 9.64], [3.237, 8.404, 8.38], [0.917, 3.349, 12.802], [9.015, 5.636, 15.168], [4.649, 2.175, 16.006], [3.095, 1.271, 11.145], [7.57, 10.186, 7.679], [7.262, 2.559, 10.232], [2.565, 8.672, 6.906], [8.251, 6.336, 12.878], [9.697, 3.078, 6.837], [8.253, 2.129, 13.795], [7.472, 7.93, 10.945], [3.795, 6.58, 12.151], [2.15, 1.126, 6.306], [9.974, 0.565, 7.743], [9.91, 5.659, 6.713], [6.497, 2.114, 7.066], [2.957, 4.156, 10.182], [7.138, 0.727, 6.496], [8.407, 1.614, 10.876], [8.919, 4.444, 7.185], [8.658, 4.427, 8.803], [4.135, 9.626, 9.009], [7.337, 4.082, 9.684], [3.758, 6.03, 13.678], [6.138, 1.567, 16.117], [6.092, 4.233, 8.681], [0.816, 9.371, 13.186], [2.488, 2.455, 7.202], [8.942, 10.105, 8.561], [6.124, 3.7, 7.138], [1.508, 7.546, 6.423], [8.492, 1.073, 5.651], [6.499, 6.694, 16.809], [8.658, 0.27, 10.022], [9.481, 6.443, 10.488], [3.309, 4.565, 8.667], [6.03, 0.002, 5.55], [0.724, 1.404, 5.573], [1.449, 1.395, 11.246], [3.813, 2.84, 22.634], [5.563, 3.957, 22.916], [0.316, 5.367, 22.434], [5.556, 5.328, 24.385], [3.581, 7.657, 17.634], [7.051, 8.621, 16.544], [7.066, 5.696, 20.365], [7.316, 1.374, 24.025], [7.314, 0.117, 22.443], [5.525, 1.171, 20.162], [2.062, 10.578, 24.397], [3.139, 3.162, 16.968], [7.31, 8.091, 22.626], [3.844, 9.974, 18.697], [2.554, 6.491, 19.737], [2.56, 9.201, 20.757], [3.594, 0.48, 20.425], [3.713, 4.738, 19.983], [9.638, 8.445, 18.971], [2.027, 6.365, 17.576], [3.801, 5.368, 22.434], [6.415, 2.724, 19.229], [9.067, 3.956, 22.918], [9.06, 5.33, 24.386], [6.426, 5.21, 14.51], [5.647, 4.011, 20.801], [9.068, 10.578, 24.395], [5.564, 10.578, 24.398], [5.561, 9.208, 22.926], [3.909, 8.035, 19.681], [3.81, 0.116, 22.442], [4.488, 3.253, 18.616], [0.316, 2.841, 22.636], [3.807, 6.619, 24.019], [2.064, 3.958, 22.922], [0.384, 5.49, 20.341], [0.315, 0.118, 22.438], [0.309, 8.092, 22.629], [5.567, 2.521, 24.445], [2.056, 7.771, 24.449], [1.992, 4.202, 20.877], [5.158, 6.391, 19.965], [5.468, 9.134, 20.768], [3.814, 1.371, 24.025], [9.135, 4.507, 20.768], [10.553, 7.382, 20.311], [0.399, 10.176, 15.783], [2.066, 2.52, 24.452], [5.561, 7.768, 24.447], [1.804, 1.622, 17.253], [8.19, 8.93, 14.919], [7.308, 6.621, 24.014], [8.063, 1.588, 19.846], [7.306, 5.367, 22.43], [5.057, 6.258, 15.445], [9.061, 9.209, 22.922], [0.315, 1.37, 24.026], [0.97, 8.198, 17.845], [3.487, 5.182, 16.169], [7.124, 10.298, 20.186], [7.317, 2.842, 22.632], [9.057, 7.771, 24.446], [2.997, 10.226, 15.12], [10.347, -0.021, 18.537], [2.059, 9.209, 22.922], [3.809, 8.092, 22.635], [7.467, 9.461, 18.391], [2.395, 4.484, 18.311], [2.06, 5.329, 24.396], [9.064, 2.521, 24.452], [8.991, 9.571, 20.72], [0.309, 6.623, 24.019], [2.177, 9.916, 17.283], [6.987, 2.087, 17.364], [1.994, 1.463, 20.193], [8.642, 5.492, 17.399], [9.889, 1.474, 16.886], [6.918, 1.834, 14.689], [1.662, 4.996, 14.229], [8.164, 6.925, 19.342], [4.809, 10.103, 14.093], [8.301, 3.715, 13.441], [10.086, 8.125, 15.014], [3.471, 0.919, 12.68], [6.03, 10.431, 16.121], [8.983, 7.818, 17.016], [1.123, 6.502, 15.73], [10.339, 1.154, 20.473], [5.384, 8.935, 9.75], [5.329, 8.174, 15.03], [1.38, 0.982, 13.954], [10.579, 5.702, 18.3], [7.198, 4.532, 18.768], [1.942, 3.184, 15.215], [9.551, 3.368, 17.269]]}, "run_times": ["melt and quench of 2 cells with the learned potential PET-MAD, 64 runs (167 atoms): 2,068 to 5,262 s each on 4 vCPUs (AMD EPYC, Intel Xeon).", "r²SCAN relaxation in VASP, 128 runs (167 atoms): 1,281 to 13,931 s each on 16 vCPUs (AMD EPYC, Intel Xeon).", "HSE06 single point in VASP, 4 runs (167 atoms): 1,666 to 3,541 s each on 16 vCPUs (AMD EPYC, Intel Xeon)."]}